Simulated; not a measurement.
{"formula": "Na3Fe5O9", "space_group": "C2/c", "property": "altermagnetism and spin splitting", "method": {"name": "r²SCAN+U (U = 2.5 eV on Fe)", "program": "dft", "known_error": "Its classing of a given order agreed with a second analysis for all 137 antiferromagnets in our tests, and r²SCAN overstated the largest splitting by 40% in the one metal that we set against photoemission (Yang et al., arXiv:2405.12575)."}, "notes": ["These values belong to the calculated collinear order, which may well not be the real one, and another order would have others.", "The remaining notes are on the crystal's structure and ground state.", "A non-collinear magnetic order, of which none was calculated, may be lower.", "In our tests on oxides, the gap in r²SCAN with a U missed measured ones by 0.5 eV on average, and was about as often too wide as too narrow.", "r²SCAN+U can choose the wrong magnetic order, or give one to a crystal that really has none."], "caution": "The crystal's structure or ground state is in some doubt; see the notes after the results.", "structure": {"cell": {"a": 13.425, "b": 12.045, "c": 5.313, "beta": 89.34}, "sites": [["Na", "4e", 0, 0.0941, 0.25], ["Na", "8f", 0.2371, 0.4216, 0.7331], ["Fe", "4e", 0, 0.5654, 0.25], ["Fe", "8f", 0.1162, 0.1784, 0.7175], ["Fe", "8f", 0.1401, 0.3391, 0.2176], ["O", "4e", 0, 0.9061, 0.25], ["O", "8f", 0.0828, 0.4483, 0.4292], ["O", "8f", 0.094, 0.3163, 0.8848], ["O", "8f", 0.1354, 0.2016, 0.3737], ["O", "8f", 0.2298, 0.1078, 0.8307]], "relaxed_in": "r²SCAN+U (U = 2.5 eV on Fe)", "starting_structure": "a measured one from the Crystallography Open Database"}, "values": {"is_altermagnet": true, "largest_spin_moment_within_a_sphere_μB": 3.98, "wave_type": "d", "mean_splitting_in_the_top_1_eV_of_filled_states_eV": 0.02, "mean_splitting_in_the_bottom_1_eV_of_empty_states_eV": 0.008, "largest_splitting_in_those_filled_states_eV": 0.101, "is_clearly_below_other_sorts_of_order": null}, "ground_state": {"method": "r²SCAN+U", "program": "dft", "energy_above_hull_meV_per_atom": 10, "magnetic_order": "antiferromagnetic"}, "notes_on_the_results": {"notes": ["In the calculated order, spins are opposed in all of the Fe1–Fe1 pairs at 3.09 Å and in all of the Fe2–Fe2 pairs at 3.14 Å. An element's sites are numbered as they come in the structure. The real crystal's pattern can be another.", "It is an altermagnet, of d-wave type. No translation or inversion takes one spin's atoms to the other's, but a glide reflection does. So the two spins' bands are split, with a sign that changes across two surfaces through Γ. Of the orders that were searched, the best that isn't an altermagnet lies 0.7 meV per Fe higher. That compares the best order of each sort on the structure and k-points of the search's rougher runs, and so leaves out what each gains by relaxing. An order that alternates from cell to cell is no altermagnet. For each of the 5 distinct ways to double the cell, the one that is most like this order was also run, with no atom moved from this order's own relaxed structure. The lowest of those, which alternates across the (100) planes, lies 5.9 meV per Fe higher. The energy that is given for the best other order counts the lowest of the doubled cells too.", "The splittings leave out spin–orbit coupling, and are between each band and the same band of the other spin at its k-point. A mean splitting is over a mesh of 251 k-points that is skewed to keep off the planes where symmetry allows no splitting. The largest splitting found in the top 1 eV of the filled states is 0.10 eV, between −1.10 and −1.00 eV from the valence top, at a point near k = (0.57, 0.41, 0.26). Bands are paired in order of energy, which understates a splitting where they cross. Here k is in the reciprocal axes of the conventional cell.", "The remaining notes are on the crystal's structure and ground state.", "In its magnetic order, a distortion shifts atoms by up to 0.04 Å, which is averaged out in the structure that is given."]}, "run_times": {"this_property": ["r²SCAN+U single point with band energies (34 atoms, 90 k-points, bands at 125 k-points, spin-polarised): 2.7 min on 16 vCPUs (AMD EPYC).", "r²SCAN+U single point, 6 runs (spin-polarised): from 54 s (34 atoms, 64 k-points) to 1.9 min (68 atoms, 32 k-points) on 16 vCPUs (AMD EPYC), summing to 8.0 min.", "Together these used 2.8 vCPU-hours."]}}